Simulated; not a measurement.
{"formula": "Bi2Te2S", "space_group": "R-3m", "property": "Raman spectrum", "method": {"name": "harmonic modes at Γ, from force constants by displacements in r²SCAN+rVV10, and Born charges and Raman tensors by perturbation theory in r²SCAN, with Placzek's formula for a powder's areas at 532 nm and 300 K, off resonance", "program": "The DFT code, with our own scripts for the modes, their symmetries and their areas", "known_error": "In our tests on 40 insulators, half of 110 measured Raman lines were met within 1.4%, and nine in ten within 7%."}, "notes": ["Strongest means of largest area. Widths aren't calculated, and a narrow line may stand taller.", "The vibrations are calculated without spin–orbit coupling, which can shift them with such heavy atoms.", "The remaining notes are on the crystal's structure and ground state.", "The ground state's two gaps alone don't show whether spin–orbit coupling has inverted the bands.", "Without spin–orbit coupling, the gap in r²SCAN+rVV10 of a compound of Pb, Bi or Po can be far wider than the real one, as it is in PbTe and Bi₂Te₃.", "With spin–orbit coupling a gap in r²SCAN+rVV10 is usually too narrow, unless the bands are inverted, so it needn't be nearer the real one than the gap without."], "caution": "Some of these results are doubtful; see the notes after them.", "values": {"lines_allowed_by_symmetry": 4, "strongest_line_cm-1": null, "strongest_line_percent_of_area": null, "strongest_line_efficiency_1e-9_per_cm_per_sr": null, "total_efficiency_1e-9_per_cm_per_sr": null, "lines": [{"frequency_cm-1": 36, "symmetry": "Eg", "area_percent_of_strongest": null, "kinetic_energy_and_motion": "Bi 73%, Te 27%"}, {"frequency_cm-1": 62, "symmetry": "A1g", "area_percent_of_strongest": null, "kinetic_energy_and_motion": "Bi 55%, Te 45%"}, {"frequency_cm-1": 112, "symmetry": "Eg", "area_percent_of_strongest": null, "kinetic_energy_and_motion": "Te 73%, Bi 27%; stretches Bi–Te"}, {"frequency_cm-1": 160, "symmetry": "A1g", "area_percent_of_strongest": null, "kinetic_energy_and_motion": "Te 55%, Bi 45%; stretches Bi–Te"}], "optical_modes_by_where_symmetry_allows_them": {"Raman": "2A1g + 2Eg", "infrared": "2A2u + 2Eu"}, "mean_electronic_permittivity": 17.8}, "structure": {"cell": {"a": 4.256, "c": 30.54}, "sites": [["Bi", "6c", 0, 0, 0.3901], ["Te", "6c", 0, 0, 0.2185], ["S", "3a", 0, 0, 0]], "relaxed_in": "r²SCAN+rVV10", "starting_structure": "a measured one from the Crystallography Open Database"}, "ground_state": {"method": "r²SCAN+rVV10", "program": "dft", "energy_above_hull_meV_per_atom": 0, "magnetic_order": "none"}, "notes_on_the_results": {"notes": ["In r²SCAN+rVV10 the least direct gap is only 0.60 eV, which is too small for us to rely on a response of third order. So the lines' areas are unsettled, and nothing that rests on them counts as a value.", "Its lines under 50 cm⁻¹ aren't counted among the strongest, in the shares or in the efficiencies. They lie close to the laser's own line, and their areas go nearly as the inverse square of an unsure frequency. As calculated, and in percent of the strongest line above 50 cm⁻¹, the area is 23 at 36 cm⁻¹.", "By the unsettled areas, the line of largest area above 50 cm⁻¹, at 112 cm⁻¹ and of symmetry Eg, has an efficiency of 155439 × 10⁻⁹ per cm and steradian, and 55% of the area of all the lines above 50 cm⁻¹. Together, they have 282931 in the same unit.", "With a least direct gap of only 0.60 eV in r²SCAN+rVV10, the Raman strengths are rough, and in our test a gap of 1.2 eV gave ZnO the wrong strongest line. They grow fast as a gap narrows, so any error in the gap shows in them, and a laser of 2.33 eV that is near the real gap, or above it, gives other strengths, by resonance.", "A separate calculation of its harmonic spectrum, by frozen waves, found no imaginary mode at its own wavevectors.", "The remaining notes are on the crystal's structure and ground state.", "Learned potentials relaxed some other structures of this formula and put them higher, and DFT didn't calculate them, so one may still be lower."]}, "run_times": {"this_property": ["r²SCAN+rVV10 finite-difference Γ-point phonons with their ground state (5 atoms, 338 k-points): 2.9 min on 16 vCPUs (Intel Xeon).", "r²SCAN DFPT permittivity and Born charges with their ground state (5 atoms, 338 k-points, 3,136-point k-mesh for the field's response in a reduced basis): 10 min on 16 vCPUs (AMD EPYC).", "r²SCAN DFPT Raman tensors and χ⁽²⁾ with their ground state (5 atoms, 64 k-points, 3,888-point k-mesh for the field's response in a reduced basis): 96 min on 32 vCPUs (Intel Xeon).", "Together these used 55 vCPU-hours."]}}